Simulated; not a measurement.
{"formula": "LaO", "space_group": "Fddd", "property": "shifts of the vibrations at Γ with pressure", "method": {"name": "harmonic modes at Γ, from force constants by displacements in r²SCAN+rVV10, in cells with 2% less and more volume, with the shape and atoms relaxed", "program": "The DFT code, with our own scripts for the modes and their slopes", "known_error": "In our only test on a metal, Sb, the slope was nearly twice the measured one, while in 14 insulators without moments, half of 62 measured slopes, all under 10 cm⁻¹ per GPa, were met within 0.4."}, "notes": ["A Grüneisen parameter is −d ln ν/d ln V, and a slope is that times the frequency over the bulk modulus, both at zero pressure and 0 K.", "In our tests, two codes' Grüneisen parameters differed by up to 0.15 for lines above 170 cm⁻¹, and mostly by up to 0.4 for those from 90 to 150, and none under 90 was compared. For a line near 90 cm⁻¹ that pressure softens fast, they were −5.9 and −4.4.", "In our tests on 20 non-magnetic metals in r²SCAN, 1.5 times the k-points along each axis changed the highest line's Grüneisen parameter by 3% or less in 18, and by 10 and 14% in the other two.", "The k-points can move a metal's low modes far: in our tests a denser mesh raised one by half in one metal, and made a large imaginary one real in another."], "caution": "Some of these results are doubtful; see the notes after them.", "values": {"highest_mode_slope_cm-1_per_GPa": 7.6, "highest_mode_gruneisen_parameter": 0.81, "least_gruneisen_parameter_of_modes_from_50_cm-1": -0.4, "modes": [{"frequency_cm-1": 75, "symmetry": "B3g", "allowed_in": "Raman", "gruneisen_parameter": 0.7, "slope_cm-1_per_GPa": 1.0, "kinetic_energy_and_motion": "La 99%"}, {"frequency_cm-1": 85, "symmetry": "B3u", "allowed_in": "infrared", "gruneisen_parameter": -0.4, "slope_cm-1_per_GPa": -0.6, "kinetic_energy_and_motion": "La 85%, O 15%"}, {"frequency_cm-1": 105, "symmetry": "B1g", "allowed_in": "Raman", "gruneisen_parameter": 0.9, "slope_cm-1_per_GPa": 1.8, "kinetic_energy_and_motion": "La 99%"}, {"frequency_cm-1": 118, "symmetry": "B2g", "allowed_in": "Raman", "gruneisen_parameter": 1.0, "slope_cm-1_per_GPa": 2.2, "kinetic_energy_and_motion": "La 96%"}, {"frequency_cm-1": 146, "symmetry": "B3g", "allowed_in": "Raman", "gruneisen_parameter": 0.5, "slope_cm-1_per_GPa": 1.5, "kinetic_energy_and_motion": "La 100%"}, {"frequency_cm-1": 147, "symmetry": "B1u", "allowed_in": "infrared", "gruneisen_parameter": 0.9, "slope_cm-1_per_GPa": 2.5, "kinetic_energy_and_motion": "La 100%"}, {"frequency_cm-1": 148, "symmetry": "Ag", "allowed_in": "Raman", "gruneisen_parameter": 0.6, "slope_cm-1_per_GPa": 1.6, "kinetic_energy_and_motion": "La 100%"}, {"frequency_cm-1": 176, "symmetry": "Au", "allowed_in": "neither Raman nor infrared", "gruneisen_parameter": 0.15, "slope_cm-1_per_GPa": 0.5, "kinetic_energy_and_motion": "La 99%"}, {"frequency_cm-1": 203, "symmetry": "B3u", "allowed_in": "infrared", "gruneisen_parameter": 2.18, "slope_cm-1_per_GPa": 8.4, "kinetic_energy_and_motion": "O 81%, La 19%; stretches La–O"}, {"frequency_cm-1": 228, "symmetry": "B1g", "allowed_in": "Raman", "gruneisen_parameter": 0.73, "slope_cm-1_per_GPa": 3.1, "kinetic_energy_and_motion": "La 99%"}, {"frequency_cm-1": 243, "symmetry": "B2g", "allowed_in": "Raman", "gruneisen_parameter": 0.72, "slope_cm-1_per_GPa": 3.3, "kinetic_energy_and_motion": "O 96%; stretches La–O"}, {"frequency_cm-1": 257, "symmetry": "B3g", "allowed_in": "Raman", "gruneisen_parameter": 0.67, "slope_cm-1_per_GPa": 3.2, "kinetic_energy_and_motion": "O 99%; stretches La–O"}, {"frequency_cm-1": 267, "symmetry": "B1g", "allowed_in": "Raman", "gruneisen_parameter": 0.82, "slope_cm-1_per_GPa": 4.2, "kinetic_energy_and_motion": "O 97%; stretches La–O"}, {"frequency_cm-1": 285, "symmetry": "B1u", "allowed_in": "infrared", "gruneisen_parameter": 1.27, "slope_cm-1_per_GPa": 6.8, "kinetic_energy_and_motion": "O 89%; stretches La–O"}, {"frequency_cm-1": 295, "symmetry": "B3u", "allowed_in": "infrared", "gruneisen_parameter": 1.09, "slope_cm-1_per_GPa": 6.1, "kinetic_energy_and_motion": "O 94%; stretches La–O"}, {"frequency_cm-1": 307, "symmetry": "B2u", "allowed_in": "infrared", "gruneisen_parameter": 1.26, "slope_cm-1_per_GPa": 7.3, "kinetic_energy_and_motion": "O 94%; stretches La–O"}, {"frequency_cm-1": 355, "symmetry": "Ag", "allowed_in": "Raman", "gruneisen_parameter": 0.89, "slope_cm-1_per_GPa": 6.0, "kinetic_energy_and_motion": "O 100%; stretches La–O"}, {"frequency_cm-1": 372, "symmetry": "B2u", "allowed_in": "infrared", "gruneisen_parameter": 1.04, "slope_cm-1_per_GPa": 7.3, "kinetic_energy_and_motion": "O 96%; stretches La–O"}, {"frequency_cm-1": 374, "symmetry": "B3g", "allowed_in": "Raman", "gruneisen_parameter": 1.5, "slope_cm-1_per_GPa": 10.6, "kinetic_energy_and_motion": "O 100%; stretches La–O"}, {"frequency_cm-1": 430, "symmetry": "Au", "allowed_in": "neither Raman nor infrared", "gruneisen_parameter": 0.77, "slope_cm-1_per_GPa": 6.3, "kinetic_energy_and_motion": "O 99%; stretches La–O"}, {"frequency_cm-1": 498, "symmetry": "B2g", "allowed_in": "Raman", "gruneisen_parameter": 0.81, "slope_cm-1_per_GPa": 7.6, "kinetic_energy_and_motion": "O 100%; stretches La–O"}], "bulk_modulus_GPa": 53, "percent_change_of_axes_for_1_percent_of_volume": {"a": 0.0, "b": 0.68, "c": 0.33}}, "structure": {"origin_choice": 2, "cell": {"a": 7.835, "b": 9.121, "c": 11.216}, "sites": [["La", "16f", 0.125, 0.3307, 0.125], ["O", "16g", 0.125, 0.125, 0.2559]], "relaxed_in": "r²SCAN+rVV10", "starting_structure": "a calculated one from the Alexandria database"}, "ground_state": {"method": "r²SCAN+rVV10", "program": "dft", "energy_above_hull_meV_per_atom": 72, "magnetic_order": "none"}, "notes_on_the_results": {"notes": ["If it's really a metal, free electrons largely hide the infrared lines.", "A separate calculation of its harmonic spectrum, by frozen waves, found no imaginary mode at its own wavevectors.", "The remaining notes are on the crystal's structure and ground state.", "The crystal lies 72 meV per atom above another structure of this formula, one from the Materials Project in space group Fm-3m."]}, "run_times": {"this_property": ["r²SCAN+rVV10 relaxation in a fixed cell, 6 runs (8 atoms, 8×8×8 k-mesh): from 17 s (1 step) to 27 s (4 steps) on 16 vCPUs (Intel Xeon), summing to 2.2 min.", "r²SCAN+rVV10 finite-difference Γ-point phonons with their ground state, 3 runs (8 atoms, 8×8×8 k-mesh): 6.1 to 7.0 min each on 16 vCPUs (Intel Xeon), summing to 20 min.", "Together these used 5.8 vCPU-hours."]}}